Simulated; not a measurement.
{"formula": "CoPtZn2", "space_group": "Fm-3m", "property": "orbital make-up of the electronic states", "method": {"name": "r²SCAN, with Löwdin's projections of the states", "program": "our DFT code", "known_error": "In our tests on 61 crystals, our DFT code and VASP agreed within 0.05 eV on a centre and 1 point on a share nine times in ten, but another choice of orbitals often changes a share by 10 to 60% of itself, and typically moves a centre by 0.1 eV, or by 0.3 for an early metal's d and 0.7 for a metal's p."}, "notes": ["Our DFT code projects the states on free atoms' orbitals, made orthogonal by Löwdin's method, and our own script averages over energy, so counts and shares are approximate.", "A shell's centre is the mean energy of the middle 80% of its filled states, over all its element's atoms, and its marks are the means around their 10% and 90% points. Its count includes its share of the bonds, so a formally empty shell has one too.", "In our tests against measurement (in arXiv:1505.05245 and arXiv:2007.11150), r²SCAN put the d states of Zn and Cd 1.6 to 3.2 eV too high.", "Energies are from the Fermi level, and states are counted down to −12 eV, or −17 for Zn 3d. A shell may have gaps between its marks, so its centre is a mean and needn't be a level. Weight in a distant band can pull a mark far out, and the centre too.", "Densities of states are of both spins, and are converged to about 5%, except beside narrow peaks and in dips. Those at the Fermi level are averaged over about 0.1 eV, so beside a steep edge they take in its tail.", "These states are calculated without spin–orbit coupling, which would split Pt 5d.", "The remaining notes are on the crystal's structure and ground state.", "r²SCAN puts the magnetic metals Cr, Fe and Co too low in energy beside many of their compounds, so one that has been made can seem unstable, most of all where that element is among its competing phases.", "r²SCAN can give a metal moments that are too large, or that the real one lacks, and can choose the wrong order."], "caution": "Some of these results are doubtful; see the notes after them.", "structure": {"cell": {"a": 5.967}, "sites": [["Co", "4a", 0, 0, 0], ["Pt", "4b", 0.5, 0.5, 0.5], ["Zn", "8c", 0.25, 0.25, 0.25]], "relaxed_in": "r²SCAN", "starting_structure": "a calculated one from the Open Quantum Materials Database"}, "values": {"filled_shells": {"Co 3d": {"electrons_per_atom": 7.9, "centre_eV": -2.08, "lower_mark_eV": -4.1, "upper_mark_eV": -0.9}, "Pt 5d": {"electrons_per_atom": 9.3, "centre_eV": -3.72, "lower_mark_eV": -6.4, "upper_mark_eV": -1.9}, "Zn 3d": {"electrons_per_atom": 10.0, "centre_eV": -7.45, "lower_mark_eV": -7.9, "upper_mark_eV": -6.4}}, "states_at_the_fermi_level_per_eV_per_atom": 0.27, "mean_states_per_eV_per_atom_in_ranges_from_the_fermi_level": {"−1.5 to 0 eV": 0.7, "−0.3 to 0 eV": 0.27, "0 to 0.3 eV": 0.27, "0 to 1.5 eV": 0.39}, "shares_at_the_fermi_level_percent": {"Co 3d": 36, "Pt 5d": 12, "Zn 3d": 2, "the rest": 50}, "states_at_the_fermi_level_per_eV_per_atom_of_its_element": {"Co 3d": 0.38, "Pt 5d": 0.13, "Zn 3d": 0.011}}, "ground_state": {"method": "r²SCAN", "program": "our DFT code", "energy_above_hull_meV_per_atom": 61, "magnetic_order": "antiferromagnetic"}, "notes_on_the_results": {"notes": ["Within 1.5 eV of the Fermi level the density of states, per eV and atom and averaged over about 0.1 eV, is highest (1.32) at −1.15 eV. It stays above half of that from −2.68 to −0.83 eV, which reaches beyond those 1.5 eV. Within 1.5 eV of the Fermi level it is lowest (0.19) at the upper end of that range.", "The rest of the states lies in shells that aren't named, such as most elements' outer s, or in no orbital, as between the atoms. At the Fermi level it is so large that the named shells are a poor description. Most metals' empty p shells aren't projected on, so their neighbours' counts and shares take in part of that weight."]}, "run_times": {"this_property": ["Our DFT code, r²SCAN single point with density of states (8 atoms, 10×10×10 k-mesh, 18×18×18 k-mesh for the density of states, spin-polarised): 62 s on 16 vCPUs (Intel Xeon)."]}}